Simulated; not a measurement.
{"formula": "CuSiF6·4H2O", "space_group": "P2_1/c", "property": "band gap and magnetic moments under pressure", "method": {"name": "r²SCAN+rVV10, from cells of slightly less and more volume with the shape and atoms relaxed, at 0 K", "program": "dft", "known_error": "In our tests of r²SCAN on nine mostly stiff crystals without moments, the gap's dE/d ln V was on average 1.0 eV from the measured one and its dE/dP 7 meV per GPa, though a soft crystal's error per GPa can be many times that, and those tests say nothing of a magnet's slopes."}, "notes": ["Its molecules, chains or layers are only weakly bound to one another, so the modulus, and any slope per GPa, is rough.", "The remaining notes are on the crystal's structure and ground state.", "Without a U, the gap in r²SCAN+rVV10 of a compound with moments on an open d shell can be several times too narrow.", "r²SCAN+rVV10 can choose the wrong magnetic order, or give one to a crystal that really has none."], "caution": "Some of these results are doubtful; see the notes after them.", "values": {"gap_slope_with_pressure_meV_per_GPa": 6.3, "gap_slope_with_log_volume_eV": -0.14, "least_direct_gap_slope_with_log_volume_eV": -0.26, "log_moment_slope_with_log_volume": 0.0, "hydrostatic_bulk_modulus_GPa": 22.4}, "structure": {"cell": {"a": 6.226, "b": 9.243, "c": 6.38, "beta": 110.99}, "sites": [["Cu", "2a", 0, 0, 0], ["H", "4e", 0.0236, 0.216, 0.2668], ["H", "4e", 0.2073, 0.7231, 0.4416], ["H", "4e", 0.2534, 0.097, 0.7962], ["H", "4e", 0.3329, 0.1587, 0.0486], ["Si", "2d", 0.5, 0, 0.5], ["O", "4e", 0.0944, 0.657, 0.3433], ["O", "4e", 0.2, 0.1337, 0.915], ["F", "4e", 0.2744, 0.0689, 0.5563], ["F", "4e", 0.3157, 0.5857, 0.7734], ["F", "4e", 0.4993, 0.1481, 0.3413]], "relaxed_in": "r²SCAN+rVV10", "starting_structure": "a calculated one from the Materials Project"}, "ground_state": {"method": "r²SCAN+rVV10", "program": "dft", "energy_above_hull_meV_per_atom": 0, "band_gap_eV": 1.79, "magnetic_order": "ferromagnetic", "kind_of_order_is_decided_in_this_method": false}, "notes_on_the_results": {"notes": ["With 2% less and more volume (steps of 0.02 in ln V), and the shape and atoms relaxed, in the same magnetic order, the pressure changes by +0.47 and −0.43 GPa, which is a bulk modulus of 22.4 GPa. Each 1% of volume changes a by 0.92%, b by 0.13% and c by −0.02%, and the angles too.", "The r²SCAN+rVV10 gap changes by +4 meV when squeezed and by −1 meV when stretched, so dE/d ln V is −0.14 eV and dE/dP is 6.3 meV per GPa. The two sides differ, so that slope is rough.", "The least direct gap changes by +6 meV when squeezed and by −4 meV when stretched, so its dE/d ln V is −0.26 eV and its dE/dP is 11.6 meV per GPa.", "The integral of the spin density's size, which is 0.05 μB per atom, changes by 0.00% when squeezed and by −0.01% when stretched, so d ln m/d ln V is 0.00. The net moment doesn't change.", "A slope of under 1 eV in the volume is within the method's error, so even its sign is unsure.", "The remaining notes are on the crystal's structure and ground state.", "The magnetic order is undecided, since the lowest states are too close to rank with confidence."]}, "run_times": {"this_property": ["r²SCAN+rVV10 relaxation in a fixed cell, 9 runs (40 atoms, 108 k-points, spin-polarised): from 31 s (1 step) to 91 s (7 steps) on 16 vCPUs (AMD EPYC), summing to 8.0 min.", "r²SCAN+rVV10 single point with band energies, 3 runs (40 atoms, 108 k-points, bands at 57 k-points, spin-polarised): 31 to 37 s each on 16 vCPUs (AMD EPYC), summing to 99 s.", "Together these used 2.6 vCPU-hours."]}}